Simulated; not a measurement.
{"formula": "Sr4BiNTe", "space_group": "I4mm", "property": "Seebeck coefficient against doping and temperature", "of": {"carriers": "electrons"}, "method": {"name": "Boltzmann equation at a constant relaxation time, on HSE06's bands with spin–orbit coupling, as our own script fitted them to its levels and r²SCAN's", "program": "The DFT code and BoltzTraP2 26.3.1", "known_error": "In our tests on 16 doped crystals with gaps under 1 eV in r²SCAN, it missed 66 measured coefficients by 20 μV/K in the median, and nine in ten by under 70. Our checks add no k-points between the lines that a note describes, so a value can occasionally be off by several times what they show, above all where many bands cross near an edge, as in a supercell."}, "notes": ["Each mass is that of one parabolic band with as many electrons and the same conductivity or Seebeck coefficient.", "The values without an axis are for grains of all orientations side by side.", "While one sign of carrier conducts, the coefficient depends on how the relaxation time changes with energy, and not on its length. The second set of values has scattering in proportion to the density of states, which in doped crystals missed measurements by more, nearly always falling short, and sometimes had the wrong sign.", "Doping only moves the Fermi level in the static crystal's bands, which is crude at 10²¹ per cm³. Phonon drag and polarons are left out, and whether the crystal can be so doped or so heated isn't calculated.", "The remaining notes are on the crystal's structure and ground state.", "Without spin–orbit coupling, the gap in r²SCAN+rVV10 of a compound of Pb, Bi or Po can be far wider than the real one, as it is in PbTe and Bi₂Te₃.", "With spin–orbit coupling a gap in r²SCAN+rVV10 is usually too narrow, so it needn't be nearer the real one than the gap without."], "caution": "Some of these results are doubtful; see the notes after them.", "values": {"net_doping_per_cm3": [1e+18, 1e+19, 1e+20, 1e+21], "seebeck_coefficient_microvolt_per_K": {"300 K": [-362, -176, -53, null], "600 K": [-456, -262, -104, null], "900 K": [-506, -321, -150, null]}, "seebeck_coefficient_with_scattering_by_density_of_states_microvolt_per_K": {"300 K": [-312, -132, -24, null], "600 K": [-399, -207, -54, null], "900 K": [-445, -256, -85, null]}, "seebeck_coefficient_by_axis_microvolt_per_K": {"a": {"300 K": [-361, -176, -53, null], "600 K": [-455, -262, -105, null], "900 K": [-508, -322, -153, null]}, "c": {"300 K": [-365, -179, -56, null], "600 K": [-458, -264, -98, null], "900 K": [-495, -312, -128, null]}}, "conductivity_over_relaxation_time_1e18_per_ohm_m_s": {"300 K": [0.087, 0.85, 7.1, null], "600 K": [0.079, 0.78, 6.8, null], "900 K": [0.073, 0.71, 6.4, null]}, "conductivity_over_relaxation_time_by_axis_1e18_per_ohm_m_s": {"a": {"300 K": [0.11, 1.1, 9.3, null], "600 K": [0.1, 1.0, 8.9, null], "900 K": [0.097, 0.94, 8.5, null]}, "c": {"300 K": [0.031, 0.31, 2.8, null], "600 K": [0.029, 0.29, 2.6, null], "900 K": [0.027, 0.26, 2.3, null]}}, "undoped_seebeck_coefficient_microvolt_per_K": {"600 K": -143, "900 K": -112}, "undoped_seebeck_coefficient_with_scattering_by_density_of_states_microvolt_per_K": {"600 K": -311, "900 K": -259}, "undoped_seebeck_coefficient_by_axis_microvolt_per_K": {"a": {"600 K": -152, "900 K": -127}, "c": {"600 K": -79, "900 K": -16}}, "undoped_conductivity_over_relaxation_time_1e18_per_ohm_m_s": {"600 K": 0.00031, "900 K": 0.012}, "undoped_conductivity_over_relaxation_time_by_axis_1e18_per_ohm_m_s": {"a": {"600 K": 0.00041, "900 K": 0.016}, "c": {"600 K": 0.00012, "900 K": 0.0049}}, "undoped_carriers_of_each_sign_per_cm3": {"600 K": 2300000000000000.0, "900 K": 9.9e+16}, "fermi_level_above_the_conduction_band_bottom_eV": {"300 K": [-0.04, 0.03, 0.19, null], "600 K": [-0.14, -0.02, 0.18, null], "900 K": [-0.27, -0.09, 0.15, null]}, "conductivity_mass_in_electron_masses": {"300 K": [0.32, 0.33, 0.4, null], "600 K": [0.36, 0.36, 0.41, null], "900 K": [0.39, 0.39, 0.44, null]}, "seebeck_mass_in_electron_masses": {"300 K": [0.36, 0.36, 0.39, null], "600 K": [0.37, 0.38, 0.41, null], "900 K": [0.4, 0.4, 0.44, null]}, "highest_power_factor_over_relaxation_time_1e10_W_per_m_K2_s": {"300 K": 2.8, "600 K": 9.1, "900 K": 18}, "doping_at_that_power_factor_per_cm3": {"300 K": 2e+19, "600 K": 6e+20, "900 K": 7e+20}, "seebeck_coefficient_at_that_power_factor_microvolt_per_K": {"300 K": -136, "600 K": -54, "900 K": -75}, "with_a_coefficient_of_at_least_100_microvolt_per_K": {"highest_power_factor_over_relaxation_time_1e10_W_per_m_K2_s": {"600 K": 7.5, "900 K": 16}, "doping_at_that_power_factor_per_cm3": {"600 K": 6e+19, "900 K": 3e+20}, "seebeck_coefficient_at_that_power_factor_microvolt_per_K": {"600 K": -132, "900 K": -100}}, "gap_of_these_bands_eV": 0.94}, "structure": {"cell": {"a": 5.073, "c": 17.073}, "sites": [["Sr", "2a", 0, 0, 0], ["Sr", "2a", 0, 0, 0.3198], ["Sr", "4b", 0, 0.5, 0.1603], ["Bi", "2a", 0, 0, 0.8003], ["N", "2a", 0, 0, 0.1457], ["Te", "2a", 0, 0, 0.5173]], "relaxed_in": "r²SCAN+rVV10", "starting_structure": "a calculated one, made by putting other elements into a structure from the Materials Project or the Crystallography Open Database and relaxing it with the learned potential PET-OMat"}, "ground_state": {"method": "r²SCAN+rVV10", "program": "dft", "energy_above_hull_meV_per_atom": 31, "magnetic_order": "none"}, "notes_on_the_results": {"notes": ["The bands are r²SCAN's, corrected by a fit to HSE06's own levels at 64 k-points. Near the edges the fit misses a point that is left out of it by about 11 meV, on average.", "The bands have a gap of 0.94 eV, against a gap of 0.72 eV in r²SCAN with spin–orbit coupling. HSE06 was made self-consistent on a thin k-mesh, which can widen a narrow gap by about 0.05 eV.", "Within 0.3 eV of their bottom, the conduction bands have minima at the zone-boundary point k = (0, 0, 1) (one valley). Here k is in the reciprocal axes of the conventional cell. Valleys with a barrier of under 15 meV between them count as one. Where two bands cross, the interpolation can make the crossing look like a valley.", "The sums count the calculated bands' states within 1.2 eV of the band edges, with BoltzTraP2's limit on the Fermi function's argument (fd._FD_XMAX) set to 60. For the second set, our script finds the mean squared velocity at each energy in bins of 0.005 meV, on up to eight randomly shifted k-meshes.", "BoltzTraP2 interpolated the bands from 169 k-points that symmetry leaves distinct, and misses further points near the edges by about 2 meV. The crystal's lattice planes lie up to 8.5 Å apart, so each k-point near a band edge was put on a line of 12 across the zone, at right angles to those planes. As a check, the sums were repeated with lines of half as many, and with a Fourier series that is smoother from one line to the next, each time with other random shifts. That changes the given tables of Seebeck coefficients and conductivities by 1% or less, with a coefficient's size taken as at least 86 μV/K and at most 500.", "The undoped crystal's own electrons and holes change the coefficient by 10 μV/K or more up to 10¹⁸ per cm³ at 900 K, and the second set's often at heavier doping and lower temperature too. Those values hang on the gap, and on giving electrons and holes the same relaxation time.", "The undoped values hang on the gap, and the coefficient above all on the assumption that electrons and holes have the same relaxation time. At 600 and 900 K they hold only for a perfect crystal, since a real one's defects can outnumber so few carriers. At 300 K so few carriers cross the gap that they aren't given.", "A null Seebeck coefficient at one doping is where the Fermi level would lie over 0.5 eV beyond the gap, which wasn't calculated.", "The highest power factor is sought among the dopings of 10¹⁷ to 10²¹ per cm³ that give the coefficient the carriers' own sign, and leave the Fermi level within 0.5 eV of the gap. At 600 and 900 K it is still rising at one of those limits. At 600 and 900 K its coefficient is under 100 μV/K in size, so the carriers' own conduction of heat would leave a poor thermoelectric."]}, "run_times": {"this_property": ["r²SCAN single point, 2 runs (7 atoms): 10 s (75 k-points) and 14 s (243 k-points) on 4 vCPUs (AMD EPYC).", "r²SCAN single point with band energies, 2 runs (7 atoms, 75 k-points): 10 s (bands at 13 k-points) and 24 s (bands at 50 k-points) on 4 vCPUs (AMD EPYC).", "r²SCAN+SOC single point with band energies, 3 runs (7 atoms, 75 k-points): from 11 s (bands at 29 k-points) to 18 s (bands at 51 k-points) on 16 vCPUs, summing to 46 s.", "r²SCAN+SOC single point with band energies, 2 runs (7 atoms, 75 k-points): 21 s (bands at 6 k-points) and 25 s (bands at 8 k-points) on 4 vCPUs (Intel Xeon).", "Gaussian-process model of a hybrid's correction to the bands, 4 runs: 2 to 3 s each on 4 vCPUs (Intel Xeon), summing to 10 s.", "HSE06+SOC single point with band energies, 3 runs (7 atoms, 25 k-points, light settings): from 1.9 min (bands at 22 k-points) to 4.2 min (bands at 18 k-points) on 16 vCPUs, summing to 8.1 min.", "r²SCAN+SOC single point with band energies (7 atoms, 75 k-points, bands at 85 k-points): 62 s on 16 vCPUs (Intel Xeon).", "BoltzTraP2, band interpolation and Boltzmann transport, 3 runs (7 atoms, 16 bands): from 12 s to 19 s (both of those: 169 irreducible k-points) on 4 vCPUs (AMD EPYC), summing to 45 s.", "BoltzTraP2, band interpolation and search for valleys (7 atoms, 16 bands, 90 irreducible k-points): 3 s on 4 vCPUs (AMD EPYC).", "Together these used 2.8 vCPU-hours."]}}